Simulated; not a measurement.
{"material": "amorphous Ge₆₇Zr₂₂Ta₁₁ oxide", "family": "optical oxide films and glasses", "design": {"base": "Ge", "second": "Ta", "second_percent": 11, "third": "Zr", "third_percent": 22, "fourth": null, "fourth_percent": 0}, "nominal_atomic_percent": {"Ge": 21.93, "O": 67.27, "Ta": 3.6, "Zr": 7.2}, "method": "One cell of this glass, which learned potentials quenched from the melt and DFT then relaxed. One cell's values scatter about the glass's. Springs kept the hot anions from pairing. So fast a quench leaves more disorder than a real glass has, and the composition may really crystallise or unmix. VASP then calculated the cells in r²SCAN+rVV10 at one k-point, without spin. A cell counts as relaxed if no force is over 0.15 eV/Å. A learned potential proposes how the ions follow a strain or a field, and directions in which it slides are pinned. That can leave one cell's modulus a fifth too high. The moduli are Voigt's averages, an upper bound. Neighbours are counted within 1.32 times the cation's usual distance to its three nearest anions, and their means are over the cations. The mean bond length averages each kind of bond's median. The formation energy is from the elements' crystals and molecules, whose runs had their own cutoff and k-meshes, with no correction. The electrons' responses are plain r²SCAN's. The spectrum is of independent electrons on a finer mesh, with the empty bands raised by HSE06's shift. Tauc's line is fitted where α is 30,000 to 200,000 per cm, and no gap is given where it ends well below the cells' lowest transitions. The index is at 633 nm, from ε∞ in a finite field, with that spectrum's dispersion.", "check_against_measurements": {"summary": "Against measurements on dense films and bulk glasses of oxides and oxynitrides, this method's mean error, and its root-mean-square error in a change, were: density 1% low and 5% (45 cases); Young's modulus 18% low and 21% (29 cases); index 1% high and 3% (34 cases); dielectric constant κ 3% low and 37% (76 cases); Tauc gap 13% low and 23% (31 cases, and 1 with no value). Over amorphous materials of all sorts, they were 1% high and 2% for 50 bond lengths, and 1% high and 13% for 53 coordination numbers. No formation energy or thermal conductivity was compared.", "properties": {"density": {"bar": "met", "least_change_taken_as_resolved": "12%"}, "Young's modulus": {"bar": "missed, with an error in a change of 21% (23% among films), against a bar of 11% and 64% for predicting no change", "least_change_taken_as_resolved": "26%"}, "refractive index": {"bar": "missed, with an error in a change of 4.1% among films, against a bar of 3.5% and 19% for predicting no change", "least_change_taken_as_resolved": "7%"}, "dielectric constant κ": {"bar": "missed, with an error in a change of 37% (45% among films), against a bar of 15% and 90% for predicting no change", "least_change_taken_as_resolved": "57%"}, "Tauc gap": {"bar": "missed, with an error in a change of 23%, against a bar of 9% and 39% for predicting no change", "least_change_taken_as_resolved": "26%"}, "mean bond length": {"bar": "missed, with an error in a change of 2.7% among films, against a bar of 2% and 22% for predicting no change", "least_change_taken_as_resolved": "4%"}, "mean coordination number": {"bar": "missed, with an error in a change of 13% (15% among films), against a bar of 10% and 69% for predicting no change", "least_change_taken_as_resolved": "17%"}}}, "atoms_in_the_cell": {"Ge": 22, "O": 65, "Ta": 2, "Zr": 8}, "density_g_per_cm3": 4.451, "youngs_modulus_gpa": 70.782, "mean_coordination": 4.719, "mean_bond_length_angstrom": 1.902, "formation_energy_ev_per_atom": -2.276, "static_dielectric_constant": 9.401, "refractive_index": 1.813, "tauc_gap_ev": 5.083, "bulk_modulus_gpa": 50.561, "shear_modulus_gpa": 27.94, "electronic_dielectric_constant": 3.201, "hse06_gap_between_levels_at_gamma_ev": 5.204, "failures": [], "structure_from_the_learned_potential": {"cubic_cell_side_angstrom": 11.183, "positions_angstrom": {"Ge": [[10.412, 3.775, 6.275], [5.007, 0.579, 9.83], [7.573, 4.015, 0.011], [2.149, 3.45, 1.6], [8.065, 4.564, 8.217], [8.812, 2.765, 4.103], [5.308, 3.296, 8.228], [3.409, 3.624, 5.687], [0.847, 7.534, 2.347], [6.005, 10.19, 5.35], [8.98, 7.394, 8.662], [9.952, 8.65, 5.373], [6.465, 7.675, 6.79], [6.019, 1.499, 1.43], [4.214, 0.978, 4.22], [10.715, 0.898, 5.727], [6.389, 6.602, 1.205], [10.701, 3.784, 0.2], [8.971, 7.652, 2.654], [3.666, 4.935, 10.348], [2.191, 10.26, 10.11], [3.509, 6.204, 1.906]], "O": [[7.49, 3.82, 4.402], [1.124, 7.225, 7.893], [6.3, 6.92, 5.246], [6.922, 10.465, 3.921], [5.215, 0.559, 5.612], [9.703, 8.398, 7.161], [3.178, 10.793, 3.687], [3.084, 2.141, 4.835], [4.679, 4.495, 4.911], [8.567, 1.874, 2.655], [1.239, 6.777, 3.863], [8.896, 3.521, 7.097], [9.129, 4.158, 0.785], [6.443, 4.381, 7.459], [10.233, 3.704, 4.503], [6.047, 10.406, 9.946], [8.572, 9.188, 1.915], [10.647, 8.078, 9.408], [6.178, 8.244, 0.828], [0.429, 3.748, 1.673], [9.172, 5.67, 9.09], [8.025, 8.315, 9.759], [9.068, 1.254, 5.1], [5.321, 5.795, 2.39], [1.285, 9.181, 2.834], [6.963, 5.648, 11.068], [10.424, 7.225, 1.736], [10.764, 5.412, 6.658], [5.139, 7.65, 7.906], [4.227, 6.182, 0.279], [4.749, 1.26, 0.239], [2.414, 8.527, 9.967], [7.692, 6.465, 2.49], [2.185, 9.537, 7.51], [6.546, 3.142, 1.107], [0.116, 2.295, 6.638], [4.628, 9.132, 5.178], [7.762, 6.726, 7.472], [7.765, 3.413, 9.581], [5.021, 4.076, 9.771], [3.598, 7.642, 2.881], [7.142, 0.154, 1.305], [0.521, 8.539, 5.719], [9.352, 7.345, 4.366], [0.545, 0.629, 4.342], [10.75, 2.138, 10.67], [0.548, 10.566, 9.396], [2.775, 5.969, 9.223], [1.509, 10.817, 0.458], [1.958, 4.539, 5.732], [3.799, 3.334, 7.368], [10.584, 0.191, 1.73], [9.187, 10.749, 10.626], [3.386, 0.06, 9.367], [9.655, 10.017, 4.412], [5.237, 1.672, 2.984], [1.785, 6.827, 1.021], [0.213, 5.032, 10.375], [5.649, 1.623, 8.586], [2.299, 1.806, 2.081], [6.982, 9.362, 6.553], [2.927, 4.683, 2.565], [2.645, 3.739, 11.11], [10.794, 10.763, 6.893], [2.961, 7.312, 6.011]], "Ta": [[0.344, 9.237, 7.785], [10.769, 0.296, 11.035]], "Zr": [[1.368, 0.136, 2.657], [7.399, 9.598, 11.12], [6.257, 5.305, 4.188], [3.203, 7.805, 7.975], [1.143, 6.31, 5.832], [8.559, 11.044, 3.02], [0.96, 6.777, 10.026], [2.909, 8.676, 4.378]]}}, "structure_relaxed_by_dft": {"cubic_cell_side_angstrom": 11.164, "positions_angstrom": {"Ge": [[10.386, 3.786, 6.266], [5.007, 0.586, 9.791], [7.547, 4.023, 11.151], [2.137, 3.434, 1.622], [8.037, 4.613, 8.175], [8.804, 2.768, 4.079], [5.307, 3.294, 8.202], [3.377, 3.612, 5.695], [0.843, 7.513, 2.356], [6.022, 10.174, 5.345], [9.001, 7.377, 8.66], [9.937, 8.638, 5.362], [6.48, 7.65, 6.773], [6.009, 1.507, 1.421], [4.211, 0.975, 4.217], [10.68, 0.897, 5.728], [6.346, 6.598, 1.179], [10.673, 3.785, 0.221], [8.95, 7.629, 2.627], [3.66, 4.907, 10.335], [2.198, 10.248, 10.1], [3.496, 6.19, 1.913]], "O": [[7.464, 3.803, 4.373], [1.13, 7.213, 7.882], [6.337, 6.914, 5.217], [6.919, 10.438, 3.901], [5.228, 0.569, 5.61], [9.696, 8.363, 7.147], [3.175, 10.764, 3.697], [3.07, 2.136, 4.823], [4.646, 4.505, 4.933], [8.564, 1.872, 2.625], [1.212, 6.732, 3.862], [8.845, 3.549, 7.048], [9.095, 4.168, 0.791], [6.4, 4.418, 7.43], [10.227, 3.707, 4.487], [6.033, 10.378, 9.891], [8.561, 9.174, 1.889], [10.655, 8.083, 9.399], [6.132, 8.252, 0.829], [0.413, 3.732, 1.705], [9.186, 5.658, 9.098], [8.023, 8.294, 9.746], [9.037, 1.256, 5.089], [5.298, 5.784, 2.389], [1.278, 9.158, 2.856], [6.936, 5.659, 11.018], [10.411, 7.218, 1.708], [10.717, 5.432, 6.661], [5.155, 7.634, 7.89], [4.222, 6.169, 0.277], [4.74, 1.256, 0.225], [2.416, 8.512, 9.954], [7.668, 6.449, 2.456], [2.203, 9.513, 7.493], [6.527, 3.154, 1.102], [0.093, 2.295, 6.652], [4.644, 9.107, 5.21], [7.769, 6.682, 7.474], [7.735, 3.43, 9.531], [5.015, 4.036, 9.771], [3.585, 7.63, 2.898], [7.128, 0.154, 1.289], [0.533, 8.525, 5.712], [9.34, 7.339, 4.342], [0.548, 0.641, 4.352], [10.736, 2.145, 10.663], [0.56, 10.554, 9.372], [2.777, 5.952, 9.202], [1.497, 10.781, 0.467], [1.911, 4.505, 5.737], [3.772, 3.326, 7.377], [10.57, 0.174, 1.733], [9.162, 10.73, 10.6], [3.378, 0.074, 9.337], [9.66, 10.017, 4.406], [5.228, 1.672, 2.978], [1.796, 6.805, 1.034], [0.221, 5.025, 10.38], [5.662, 1.615, 8.541], [2.308, 1.786, 2.086], [7.021, 9.336, 6.537], [2.921, 4.665, 2.584], [2.624, 3.727, 11.105], [10.758, 10.735, 6.886], [2.96, 7.283, 6.004]], "Ta": [[0.356, 9.217, 7.771], [10.747, 0.297, 11.006]], "Zr": [[1.356, 0.125, 2.664], [7.375, 9.583, 11.09], [6.227, 5.283, 4.179], [3.218, 7.779, 7.969], [1.133, 6.295, 5.829], [8.561, 11.025, 2.995], [0.976, 6.758, 10.022], [2.915, 8.668, 4.398]]}}, "run_times": ["melt and quench on the learned potential PET-MAD-S 1.6 (with VASP's single points, to correct its pressure), 6 runs (97 to 101 atoms): 6,823 to 13,607 s each on 4 vCPUs (AMD EPYC, Intel Xeon).", "r²SCAN+rVV10 relaxation in VASP, 6 runs (97 to 101 atoms): 485 to 2,442 s each on 16 vCPUs (AMD EPYC, Intel Xeon).", "r²SCAN response to a field in VASP, 4 runs (97 to 101 atoms): 1,902 to 3,336 s each on 16 vCPUs (AMD EPYC, Intel Xeon).", "r²SCAN+rVV10 force constants in VASP, 4 runs (97 to 101 atoms): 1,001 to 1,231 s each on 16 vCPUs (AMD EPYC, Intel Xeon).", "r²SCAN+rVV10 elastic constants in VASP, 6 runs (97 to 101 atoms): 1,698 to 3,103 s each on 16 vCPUs (AMD EPYC, Intel Xeon).", "HSE06 levels in VASP, 4 runs (97 to 101 atoms): 356 to 459 s each on 16 vCPUs (AMD EPYC).", "r²SCAN optical spectrum in VASP, 4 runs (97 to 101 atoms): 730 to 1,626 s each on 16 vCPUs (AMD EPYC, Intel Xeon)."]}